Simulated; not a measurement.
{"formula": "BaCu2Sn2", "space_group": "I4/mmm", "property": "plasma frequency and Fermi velocity", "method": {"name": "r²SCAN", "program": "The DFT code and BoltzTraP2 26.3.1", "known_error": "In our tests on 28 metals, its plasma frequencies missed the measured ones by 13% in the median and were mostly too high, most of all in the magnets Fe and FeSn, at 1.7 and 2.6 times the measured."}, "notes": ["BoltzTraP2 interpolated the bands from 153 irreducible k-points. The sums over the Fermi surface are at 300 K, without spin–orbit coupling. The plasma frequency is Drude's, unscreened. All electrons are taken to have one mean free path λ, which isn't calculated. Correlations that make electrons heavier are left out."], "caution": "The crystal's structure or ground state is in some doubt; see the notes after the results.", "values": {"plasma_frequency_eV": 5.13, "rms_fermi_velocity_1e5_m_per_s": 7.97, "resistivity_times_mean_free_path_1e-16_ohm_m2": 15.4, "lowest_plasma_frequency_eV": 4.95, "highest_plasma_frequency_eV": 5.47, "resistivity_times_mean_free_path_along_best_axis_1e-16_ohm_m2": 15.0, "resistivity_times_mean_free_path_along_worst_axis_1e-16_ohm_m2": 15.6}, "structure": {"cell": {"a": 4.646, "c": 11.079}, "sites": [["Ba", "2a", 0, 0, 0], ["Cu", "4d", 0, 0.5, 0.25], ["Sn", "4e", 0, 0, 0.3628]], "relaxed_in": "r²SCAN", "starting_structure": "a calculated one from the Open Quantum Materials Database"}, "ground_state": {"method": "r²SCAN", "program": "dft", "energy_above_hull_meV_per_atom": 56, "magnetic_order": "none"}, "notes_on_the_results": {"notes": ["The plasma frequency is 4.95 eV in the ab plane and 5.47 along c, with a root mean square of 5.13. On their own k-mesh, these sums have 0.38 states per eV and atom at the Fermi level.", "The resistivity times λ is 15.6 × 10⁻¹⁶ Ω m² in the ab plane and 15.0 along c, with a harmonic mean of 15.4.", "The remaining notes are on the crystal's structure and ground state.", "Another structure of this formula, one built by analogy with a form of SrCu₂Sn₂, in space group C2/m, lies 20 meV per atom below the crystal."]}, "run_times": {"this_property": ["r²SCAN single point with band energies, 3 runs (5 atoms, 400 k-points): from 11 s (bands at 66 k-points) to 22 s (bands at 320 k-points) on 4 vCPUs (AMD EPYC), summing to 49 s.", "BoltzTraP2, band interpolation and Boltzmann transport, 2 runs (5 atoms, 3 bands): 10 s (153 irreducible k-points) and 11 s (66 irreducible k-points) on 4 vCPUs (Intel Xeon).", "Together these used 4.7 vCPU-minutes."]}}